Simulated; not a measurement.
{"formula": "La3MnAlS7", "space_group": "P6_3", "property": "magnetic ground state among collinear orders", "method": {"name": "r²SCAN", "program": "dft", "known_error": "On insulators without a U in our tests, it told rightly whether a magnet has a net moment or is an antiferromagnet in 124 of 135, missed measured ordered moments by 0.4 μB on average, and gave an order to 9 of 22 that really have none."}, "notes": ["The moments are spins alone, and a site's is that within a sphere whose radius is about 0.4 of its atom's shortest bond."], "caution": "Some of these results are doubtful; see the notes after them.", "values": {"magnetic_order": "antiferromagnetic", "kind_of_order_is_decided_in_this_method": true, "net_moment_μB_per_formula_unit": 0.0, "site_moments_μB": {"Mn": [4.24, -4.24]}, "list_of_orders": [{"order": "the ground state's order (spins opposed in all of the Mn–Mn pairs at 3.06 Å and none at 10.24 Å)", "energy_meV_per_magnetic_atom": -91}, {"order": "spins opposed in all of the Mn–Mn pairs at 3.06 Å and 2/3 at 10.24 Å", "energy_meV_per_magnetic_atom": -91}, {"order": "spins opposed in half of the Mn–Mn pairs at 3.06 Å and none at 10.24 Å", "energy_meV_per_magnetic_atom": -48}, {"order": "spins opposed in half of the Mn–Mn pairs at 3.06 Å and 2/3 at 10.24 Å", "energy_meV_per_magnetic_atom": -48}, {"order": "parallel spins", "energy_meV_per_magnetic_atom": 0}]}, "structure": {"cell": {"a": 10.261, "c": 6.063}, "sites": [["La", "6c", 0.1379, 0.3749, 0], ["Mn", "2a", 0, 0, 0.2812], ["Al", "2b", "1/3", "2/3", 0.4196], ["S", "2b", "1/3", "2/3", 0.785], ["S", "6c", 0.087, 0.2332, 0.5392], ["S", "6c", 0.1033, 0.5843, 0.2739]], "relaxed_in": "r²SCAN", "starting_structure": "a calculated one from the Materials Project"}, "ground_state": {"method": "r²SCAN", "program": "dft", "energy_above_hull_meV_per_atom": 0}, "notes_on_the_results": {"notes": ["By their coarse meshes of k-points, the list's energies can be several meV off.", "Spins are opposed in all of the Mn–Mn pairs at 3.03 Å. The spins form alternating (001) layers, 3.0 Å apart.", "This is the lowest state found from six collinear starts. The list's distances and energies, per Mn, are from rougher runs with fewer k-points, on the structure relaxed from parallel spins. With the two compared states relaxed and with the full k-points, this state lies 95 meV per Mn below parallel spins. The list leaves out further states, from −0.4 up.", "Without a U, the gap in r²SCAN of a compound with moments on an open d shell can be several times too narrow."]}}